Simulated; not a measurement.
{"material": "amorphous Ag₁₄Te₈₆", "nominal_atomic_percent": {"Ag": 14.0, "Te": 86.0}, "how_its_cells_were_made": "The learned potential PET-MAD-S 1.6 cooled 6 melts of about 100 atoms (starting temperature 800 to 900 K) at 6.5 to 7.1 K/ps, under 1 GPa and with its pressure corrected to DFT's, to 45% of their starting temperature, and then to 300 K in a few ps. VASP, in r²SCAN+rVV10 without spin, then relaxed each glass's atoms and volume at 0 K. The melts were cooled under a load, which was chosen to bring six trial glasses near their measured densities. So fast a quench leaves more disorder than a real glass has, and the composition may really crystallise or unmix.", "cell": "Number 6 of 6. One cell's values scatter about the glass's.", "atoms_in_the_cell": {"Ag": 14, "Te": 86}, "structure": {"method": "A learned potential's quench, last relaxed in r²SCAN+rVV10 by our DFT code.", "cubic_cell_side_angstrom": 14.88, "positions_angstrom": {"Ag": [[3.6, 12.56, 9.44], [10.15, 8.24, 0.11], [0.53, 10.39, 3.72], [14.7, 4.4, 13.5], [4.38, 3.89, 8.11], [14.09, 2.77, 6.91], [6.49, 8.31, 3.63], [7.4, 10.43, 10.26], [12.51, 3.45, 11.94], [1.44, 5.88, 5.47], [1.47, 8.64, 14.4], [9.63, 3.78, 6.67], [12.77, 10.97, 12.26], [11.61, 11.4, 5.65]], "Te": [[14.23, 8.13, 1.45], [6.91, 8.67, 12.42], [14.38, 8.67, 12.16], [7.84, 3.37, 1.68], [0.09, 13.59, 7.08], [5.5, 6.45, 0.04], [0.19, 0.8, 5.22], [4.29, 7.05, 2.53], [3.28, 0.34, 2.18], [10.47, 12.93, 9.13], [10.77, 14.65, 12.26], [12.82, 6.42, 12.58], [13.97, 2.58, 0.79], [7.86, 9.97, 7.52], [13.05, 9.27, 4.6], [12.84, 11.35, 8.33], [0.56, 12.65, 2.09], [3.89, 13.64, 4.58], [5.94, 12.67, 10.98], [5.23, 5.28, 10.87], [6.71, 0.17, 7.23], [14.22, 7.57, 6.45], [0.04, 14.79, 13.03], [7.9, 3.68, 10.64], [13.23, 1.2, 9.15], [5.58, 4.25, 3.95], [8.91, 9.63, 3.54], [3.73, 9.45, 12.57], [10.06, 6.61, 3.64], [12.92, 13.64, 1.76], [11.45, 3.38, 14.54], [8.27, 6.38, 1.37], [7.67, 14.48, 9.83], [11.06, 0.25, 7.27], [9.68, 0.31, 3.66], [2.11, 5.8, 13.93], [6.91, 13.92, 0.79], [10.31, 2.92, 4.08], [1.81, 11.38, 6.1], [2.94, 1.33, 6.14], [9.76, 1.19, 14.44], [0.13, 2.27, 11.39], [1.02, 11.77, 14.2], [2.71, 9.42, 2.07], [6.79, 0.86, 2.9], [7.83, 9.92, 14.85], [7.69, 12.2, 3.82], [5.28, 11.75, 7.3], [5.02, 11.12, 3.17], [6.41, 7.64, 9.28], [9.08, 12.33, 6.5], [2.95, 2.79, 3.38], [11.84, 8.9, 9.25], [0.18, 5.8, 9.74], [12.29, 14.17, 4.83], [11.27, 11.39, 2.38], [14.17, 12.95, 10.95], [12.1, 6.45, 1.05], [7.59, 6.2, 5.17], [1.73, 11.29, 11.16], [10.11, 10.72, 11.35], [4.49, 1.68, 9.79], [4.26, 5.67, 6.0], [3.43, 3.19, 11.9], [10.14, 8.13, 7.16], [0.93, 5.81, 2.7], [1.43, 4.27, 7.81], [4.41, 9.57, 5.81], [12.22, 5.36, 9.48], [3.24, 0.24, 13.36], [2.83, 7.0, 11.47], [12.3, 10.14, 0.05], [10.75, 1.9, 10.4], [3.77, 8.24, 8.4], [2.31, 0.07, 8.74], [8.83, 5.01, 13.01], [9.01, 12.13, 13.59], [9.55, 7.54, 12.11], [13.84, 3.92, 3.22], [7.12, 2.88, 7.38], [5.63, 3.52, 14.71], [12.21, 4.75, 6.67], [6.12, 0.71, 13.56], [0.84, 9.46, 7.95], [3.64, 12.55, 14.65], [9.09, 5.59, 8.8]]}}, "density": {"method": "The volume that VASP's r²SCAN+rVV10 gave after the learned potential's quench.", "known_error": "It was about 4% under the measured density in 32 chalcogenide glasses and films.", "g_per_cm3": 6.29}, "thermal_conductivity": {"method": "Calculated by the harmonic theory of Allen and Feldman, in r²SCAN+rVV10 without spin, by our plane-wave PAW DFT code. That relaxed the cell's atoms again at its volume, to 0.003 eV/Å, and found its force constants by perturbation theory, at 420 eV and Γ. They were interpolated to 4×4×4 wavevectors. The long-ranged forces of the Born charges are left out in this cell, where the filled and empty levels at that k-point, which may be a defect's, lie within 0.5 eV, and the levels there are smeared by 0.05 eV. A mode's diffusivity sums its couplings to the others by the heat flux, and we gave that sum's delta function a Gaussian's standard deviation of 0.26 meV, which is four spacings of the lower half of the modes. The modes have Bose–Einstein statistics, and the structure is frozen at every temperature. Anharmonicity, the long free paths of sound waves, any electrons' heat and a film's interfaces are left out.", "known_error": "It usually reads low, and it failed its check on changes. For about 35 chalcogenide glasses and films at room temperature, it gave a median of about 0.75 of the measured value, and 0.6 to 1.15 for eight in ten. Most bulk selenides read about 0.7, as did Ge₂Sb₂Te₅, the best-measured film, while one laboratory's films and two Te-rich glasses mostly read high. It followed the changes among bulk Ge–Ga–Se glasses, but among like tellurides it did worse than assuming none. Other temperatures are unchecked, and many such glasses soften or crystallise below 600 K.", "cautions": ["Some of these results are doubtful; see the notes after them."], "at_300_k_w_per_m_k": 0.173, "along_x_y_and_z_at_300_k_w_per_m_k": [0.187, 0.184, 0.147], "by_temperature_w_per_m_k": {"100 K": 0.163, "150 K": 0.169, "200 K": 0.171, "250 K": 0.172, "300 K": 0.173, "400 K": 0.174, "500 K": 0.174, "600 K": 0.174}, "notes_on_the_results": {"cautions": ["In this cell, some interpolated modes away from Γ are imaginary, and are left out."]}}, "run_times": ["r²SCAN+rVV10 relaxation, perturbation theory and Allen–Feldman sums in our DFT code (100 atoms): 3,351 s on 16 vCPUs (AMD EPYC)."]}